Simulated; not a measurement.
{"formula": "Y3Ga5O12", "space_group": "Ia-3d", "property": "relaxed structure and ground state", "method": {"name": "r²SCAN+D4", "program": "dft", "in_general": "The crystal is relaxed with density functional theory in a plane-wave PAW code, using r²SCAN+D4, with spin. That is r²SCAN, a meta-GGA functional, with the D4 correction for dispersion forces. DFT starts from a learned potential's guess (PET-MAD or PET-OMat) where that lies near the starting structure, and from the starting structure too where the guess goes far. A few collinear magnetic orders are tried wherever a moment survives, and the relaxation keeps the starting symmetry unless such an order lowers it. All this is at 0 K, for perfectly ordered crystals, without zero-point energy, spin–orbit coupling or a Hubbard U. D4 adds an attraction between pairs of atoms, whose strength goes by their elements, their numbers of neighbours and their estimated charges, and a term for triples. For many elements the pairs' strength can change abruptly with the number of neighbours, which put steps of up to 40 meV per atom in the energies of their measured crystals as we scaled the cells. Such steps turned up with Be, Na, Mg, K, Ca, Cr, Mn, Fe, Co, Ni, Rb, Sr, Tc, Ru, Pd, In, Sn, Cs, Ba, Eu, Re, Os, Tl and Pb, though seldom with some of them. Smaller ones, of up to about 7 meV per atom, also turned up with some of the other elements, most often Mo and W."}, "values": {"volume_Å3_per_atom": 11.49, "density_g_per_cm3": 5.83, "formation_energy_eV_per_atom": -2.872, "band_gap_eV": 4.32, "least_direct_gap_eV": 4.32, "magnetic_order": "none"}, "structure": {"cell": {"a": 12.25}, "sites": [["Y", "24c", 0.125, 0, 0.25], ["Ga", "16a", 0, 0, 0], ["Ga", "24d", 0.375, 0, 0.25], ["O", "96h", 0.0277, 0.0555, 0.6499]], "relaxed_in": "r²SCAN+D4", "starting_structure": "a measured one from the Crystallography Open Database", "before_relaxation": {"space_group": "Ia-3d", "cell": {"a": 12.273}, "sites": [["Y", "24c", 0.125, 0, 0.25], ["Ga", "16a", 0, 0, 0], ["Ga", "24d", 0.375, 0, 0.25], ["O", "96h", 0.0274, 0.0546, 0.6493]]}}, "measured": ["Measured at an unlisted temperature: a = 12.273 Å (Nakatsuka et al., Acta Crystallographica B, 1995; COD 2101373). The relaxed volume is 0.6% smaller. In the measured cell, the relaxed fractional coordinates put every atom within 0.02 Å of its measured place."], "notes_on_the_results": {"notes": ["Relaxed Y₃Ga₅O₁₂: space group Ia-3d, 80 atoms in the primitive cell, 11.49 Å³ per atom, 5.83 g/cm³", "Neighbours: Y has 8 O (4 at 2.34 and 4 at 2.43 Å). Ga1 has 6 O at 1.99 Å [GaO₆ octahedron, angles 84 to 96°]. Ga2 has 4 O at 1.84 Å [GaO₄ tetrahedron, angles 99 to 115°]. O has 2 Ga at 1.84 and 1.99 Å (127° apart) and 2 Y at 2.34 and 2.43 Å. The shortest Y–Ga distance is 3.06 Å, Ga–Ga 3.42 Å and Y–Y 3.75 Å.", "Formation energy: −2.872 eV per atom, from hcp Y (space group P6_3/mmc, ferromagnetic in r²SCAN+D4, unlike the real metal; the moments lower it by about 40 meV per atom), α-Ga (space group Cmce) and O₂ molecules.", "Magnetism: no moments survive from a start with parallel spins.", "Band gap (r²SCAN+D4): 4.32 eV, direct, at Γ."]}, "run_times": {"this_calculation": ["The learned potential PET-MAD, first guess at the structure, which DFT may not use (80 atoms): 13 s on 4 vCPUs (AMD EPYC).", "r²SCAN+D4 single point, 2 runs (80 atoms): 16 s (4×4×4 k-mesh) and 78 s (3×3×3 k-mesh, spin-polarised) on 16 vCPUs.", "r²SCAN+D4 relaxation (80 atoms, 3×3×3 k-mesh, 5 steps): 54 s on 16 vCPUs (AMD EPYC).", "r²SCAN+D4 single point with band energies, 2 runs (80 atoms, 3×3×3 k-mesh): 13 s (bands at 2 k-points) and 22 s (bands at 8 k-points) on 16 vCPUs (AMD EPYC).", "Together these used 50 vCPU-minutes."]}}